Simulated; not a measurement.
{"formula": "Sr2RuIrO6", "space_group": "R-3", "property": "effective masses", "method": {"name": "r²SCAN without spin–orbit coupling or phonons, as the bare bands' conductivity masses, averaged over each edge's carriers at 300 K", "program": "The DFT code and BoltzTraP2 26.3.1", "known_error": "Our tests don't cover masses that fail their checks, or that are from a gap under 0.1 eV."}, "notes": ["Carrier masses, by BoltzTraP2 on the DFT code's bands in r²SCAN without spin–orbit coupling, whose gap is 0.10 eV. They are averaged over the carriers in all of a band edge's valleys at 300 K, with one relaxation time. Below, k is in the reciprocal axes of the conventional cell. The figures in these notes are only a guide, and aren't given as values.", "The remaining notes are on the crystal's structure and ground state.", "The magnetic orders were compared without spin–orbit coupling, which is strong on Ru and Ir, and can change which is lowest.", "r²SCAN can choose the wrong magnetic order, or give one to a crystal that really has none."], "caution": "Some of these results are doubtful; see the notes after them.", "structure": {"cell": {"a": 5.638, "c": 13.304}, "sites": [["Sr", "6c", 0, 0, 0.2506], ["Ru", "3a", 0, 0, 0], ["Ir", "3b", 0, 0, 0.5], ["O", "18f", 0.0054, 0.4385, 0.7496]], "relaxed_in": "r²SCAN", "starting_structure": "a calculated one from the Alexandria database"}, "values": {"electron_mass_mₑ": null, "hole_mass_mₑ": null}, "ground_state": {"method": "r²SCAN", "program": "dft", "energy_above_hull_meV_per_atom": 26, "magnetic_order": "ferromagnetic"}, "notes_on_the_results": {"notes": ["Electrons, whose edge lies at a point near k = (0.03, 0.28, 0.57): 0.48 mₑ in the ab plane and 0.70 along c, with a harmonic mean of 0.54. Their density-of-states mass, that of one band with both spins which would hold as many carriers as all their valleys do, is 1.60 mₑ. At the edge's own wavevector, the next band of its spin lies 0.61 eV higher. Among the states within 0.1 eV of the edge, that vertical distance falls to about 0.02 eV. The other spin's edge lies about 0.69 eV higher.", "Holes, whose edge lies at a point near k = (0.22, 0.23, 0.95): 1.77 mₑ in the ab plane and 2.72 along c, with a harmonic mean of 2.01. Their band comes within 0.02 eV of that edge at a point near k = (0.1, 0.3, 1.41). Their density-of-states mass, that of one band with both spins which would hold as many carriers as all their valleys do, is 6.01 mₑ. At the edge's own wavevector, the next band of its spin lies 0.28 eV lower. Among the states within 0.1 eV of the edge, that vertical distance falls to about 0.03 eV. The other spin's edge lies about 0.04 eV lower.", "With a gap under 0.1 eV the masses are unsure, since a slight error in the levels could close it, or change a light mass greatly.", "The remaining notes are on the crystal's structure and ground state.", "Without a U, the gap in r²SCAN of a compound with moments on an open d shell can be several times too narrow."]}, "run_times": {"this_property": ["r²SCAN single point with band energies, 6 runs (10 atoms, 8×8×8 k-mesh, spin-polarised): from 9 s (bands at 1 k-point) to 32 s (bands at 320 k-points) on 16 vCPUs (AMD EPYC), summing to 1.9 min.", "BoltzTraP2, band interpolation and Boltzmann transport (10 atoms, 9 bands, 580 irreducible k-points): 11 s on 4 vCPUs (Intel Xeon).", "Together these used 32 vCPU-minutes."]}}